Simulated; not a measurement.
{"formula": "Sc2Ru3Ir", "space_group": "P6_3/mmc", "property": "relaxed structure and formation energy", "method": {"name": "r²SCAN", "program": "dft", "known_error": "On alloys and other crystals with few anions or none in our tests, it missed measured formation enthalpies by 0.05 eV per atom and volumes by 1.5% on average. Its competing phases and elements may have used any of our builds. Put on one zero, their energies agreed within 0.13 meV per atom in nine of ten, but about one magnetic run in fifty ended in another state."}, "notes": ["A learned potential took the relaxation's first steps, and DFT finished it. No distortion of lower symmetry was looked for, except any that an order of spins or orbitals brings, so the crystal may be unstable against one.", "The values with spin–orbit coupling rest on a further run, with no atom moved. All the others leave it out.", "The hull is built from a list of measured and predicted phases of these elements, in the same method. Most of those were relaxed by a learned potential and then loosely by DFT, which in a few left the potential's cell as it was.", "In our tests the cohesive energies of 22 transition metals missed by 0.4 eV per atom on average, and a compound carries its elements' errors in proportion.", "The states at the Fermi level are averaged over about 0.1 eV.", "The formation energy is relative to hcp Sc (ferromagnetic in r²SCAN, unlike the real metal; the moments lower that metal by about 40 meV per Sc atom), hcp Ru and fcc Ir.", "Our list of phases has no other structure of this formula, so none was compared."], "structure": {"cell": {"a": 5.077, "c": 8.711}, "sites": [["Sc", "4f", "1/3", "2/3", 0.0709], ["Ru", "6h", 0.828, 0.656, 0.25], ["Ir", "2a", 0, 0, 0]], "relaxed_in": "r²SCAN", "before_relaxation": {"source": "a guess, made by putting other elements into a known structure and scaling its cell", "space_group": "P6_3/mmc", "cell": {"a": 5.091, "c": 8.65}, "sites": [["Sc", "4f", "1/3", "2/3", 0.0687], ["Ru", "6h", 0.8282, 0.6564, 0.25], ["Ir", "2a", 0, 0, 0]]}}, "values": {"formation_energy_eV_per_atom": -0.546, "energy_above_hull_meV_per_atom": 51, "cohesive_energy_eV_per_atom": 6.22, "band_gap_eV": 0.0, "states_at_fermi_level_per_eV_per_atom": 0.82, "unenhanced_sommerfeld_coefficient_mJ_per_K2_per_mol_of_atoms": 1.93, "density_g_per_cm3": 10.0, "volume_Å3_per_atom": 16.2, "magnetic_order": "none", "formation_energy_with_spin_orbit_eV_per_atom": -0.55, "band_gap_with_spin_orbit_eV": 0.0, "states_at_fermi_level_with_spin_orbit_per_eV_per_atom": 0.82, "dimensions_of_bonding": 3, "is_polar": false, "nearest_neighbours_Å": {"Ru–Ru": 2.46, "Ru–Ir": 2.65, "Sc–Ru": 2.98}, "neighbours": {"Sc": "9 Ru (6 at 2.98 and 3 at 3.13 Å), 3 Ir at 3.00 Å and 4 Sc (1 at 3.12 and 3 at 3.18 Å)", "Ru": "4 Ru (2 at 2.46 and 2 at 2.62 Å), 2 Ir at 2.65 Å and 6 Sc (4 at 2.98 and 2 at 3.13 Å) [icosahedron]", "Ir": "6 Ru at 2.65 Å and 6 Sc at 3.00 Å [icosahedron]"}, "lowest_mixture_of_other_formulas": [{"formula": "Sc2RuIr", "space_group": "Fm-3m", "share_of_atoms": 0.667, "formation_energy_eV_per_atom": -0.895, "structure_is_from": "the Materials Project"}, {"formula": "Ru", "share_of_atoms": 0.333}], "energy_above_that_mixture_meV_per_atom": 51}, "notes_on_the_results": {"notes": ["No lower state came from starting with parallel or opposed spins."]}, "run_times": {"relaxation_and_ground_state": ["The learned potential PET-MAD, first guess at the structure, which DFT may not use (12 atoms): 11 s on 4 vCPUs (Intel Xeon).", "r²SCAN single point, 15 runs (12 atoms): from 6 s (192 k-points, light settings) to 39 s (196 k-points, spin-polarised, light settings) on 4 vCPUs, summing to 4.3 min.", "r²SCAN single point, 3 runs (spin-polarised, light settings): from 17 s (12 atoms, 196 k-points) to 25 s (24 atoms, 96 k-points) on 16 vCPUs (AMD EPYC), summing to 62 s.", "r²SCAN relaxation (12 atoms, 320 k-points, 6 steps): 15 s on 16 vCPUs (Intel Xeon).", "r²SCAN single point with band energies (12 atoms, 320 k-points, bands at 125 k-points): 30 s on 16 vCPUs (Intel Xeon).", "r²SCAN single point with density of states (12 atoms, 144 k-points, 1,152-point k-mesh for the density of states): 12 s on 4 vCPUs (AMD EPYC).", "r²SCAN+SOC single point with density of states (12 atoms, 144 k-points, 1,152-point k-mesh for the density of states): 45 s on 16 vCPUs (Intel Xeon).", "Together these used 59 vCPU-minutes."]}}